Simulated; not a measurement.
{"formula": "GeSb4Te7", "space_group": "P-3m1", "property": "barrier to an ion's migration", "of": {"ion": "Te", "charge": -2, "mechanism": "vacancy", "path": "the easiest"}, "method": {"name": "r²SCAN+rVV10 in a supercell, on paths from nudged elastic bands in the learned potential PET-MAD", "program": "The DFT code, with UPET 0.3.1 and ASE 3.30 for the paths", "known_error": "For doubly charged ions in crystals without moments we have compared only four barriers with measurements, which plain r²SCAN missed by 0.1 to 0.3 eV, three of them too low."}, "notes": ["The barrier is the least energy, above the lowest form of one isolated vacancy, at which the hops that were found join into an endless path. The energy to make the vacancy, its binding to other defects, and zero-point motion are left out.", "The potential's own values and the size corrections come from structures that the learned potential PET-MAD relaxed and DFT didn't. The potential was trained on r²SCAN, and has no notion of charge.", "Each energy has its own size correction, for the strain between the defect and its periodic copies, which the potential finds in a cell of 324 atoms.", "An element's sites are numbered in the order in which the structure lists them.", "Fixed settings of the search for hops, unless a run says otherwise: BFGS relaxes the defect's forms to 0.015 eV/Å or for 150 steps, whichever comes first. A band starts with 5 to 9 images between its ends, and has springs of 1 eV/Å² and the improved tangent. FIRE moves it to 0.3 eV/Å or for 25 steps, and then, with its top image climbing and looser limits for the others, to 0.04 eV/Å or for 80 steps. A band that passes a resting place is split there. A top image that hasn't settled is then moved on its own, by BFGS. A hop is given up if its ends relax to other places, if over 0.12 eV/Å is left on its top image, or if an atom jumps over 2.2 Å between images. In a larger cell BFGS relaxes each form and saddle to 0.01 eV/Å or for 110 steps, with a saddle kept from moving along its band. Any band still running 120 minutes into the search is stopped, and so is any relaxation at 180 minutes.", "Fixed settings of DFT's correction of a hop: it takes up to 10 quasi-Newton steps, which start from the potential's force constants and move no atom over 0.2 Å. They end once the next is predicted to change the energy by under 0.02 eV, or 0.06 after the last that is allowed, and that change is added. A saddle whose first forces reach 0.15 eV/Å (rms) is also tested by a step off it, if any step is left.", "The values leave out spin–orbit coupling.", "The remaining notes are on the crystal's structure and ground state.", "Without spin–orbit coupling, a narrow gap in r²SCAN+rVV10 of a compound of Sb, Te, Hg or Tl can be too wide as well as too narrow.", "With spin–orbit coupling a gap in r²SCAN+rVV10 is usually too narrow, so it needn't be nearer the real one than the gap without."], "caution": "Some of these results are doubtful; see the notes after them.", "values": {"barrier_eV": 0.99, "path_crosses_the_crystal": "in the ab plane", "hops_calculated_in_DFT": [{"between": "Te2 and Te3", "length_Å": 3.86, "saddle_above_the_lowest_form_eV": 0.99}], "energy_above_the_lowest_form_eV": {"Te2": 0.0, "Te3": 0.06, "Te1": 0.09, "Te4": 0.17}, "neighbours_of_the_moving_ion": {"at_the_limiting_saddle": "1 Sb at 2.83 Å, 1 more Sb at 3.35 Å and 4 Te at 3.48 to 3.85 Å", "nearest_other_atom_there": "Sb at 4.07 Å", "nearest_Sb_there_had_they_not_moved": "3.75 Å", "nearest_Sb_when_it_is_on_its_lattice_site": "3 at 3.00 Å"}, "size_correction_in_the_barrier_eV": -0.01, "by_the_learned_potential_alone": {"barrier_eV": 1.07, "energies_along_the_limiting_hop_without_size_correction_eV": [0.0, 0.09, 0.61, 1.07, 0.72, 0.52, 0.38, 0.22, 0.16], "limiting_hop_bows_by_Å": 0.2}}, "structure": {"cell": {"a": 4.27, "c": 24.055}, "sites": [["Ge", "1a", 0, 0, 0], ["Sb", "2d", "1/3", "2/3", 0.1528], ["Sb", "2d", "1/3", "2/3", 0.4176], ["Te", "1b", 0, 0, 0.5], ["Te", "2c", 0, 0, 0.2234], ["Te", "2d", "1/3", "2/3", 0.6533], ["Te", "2d", "1/3", "2/3", 0.9304]], "relaxed_in": "r²SCAN+rVV10", "starting_structure": "a calculated one from the Materials Project"}, "ground_state": {"method": "r²SCAN+rVV10", "program": "dft", "energy_above_hull_meV_per_atom": 2, "magnetic_order": "none"}, "notes_on_the_results": {"notes": ["The supercell has 108 atoms and repeats every 12.8 Å, with the crystal's lattice held. The vacancy is made by removing Te²⁻, against a uniform background charge, so no polaron goes with it.", "As the potential relaxes it, without DFT, the vacancy is lowest at Te2. It is 0.10 eV higher at Te4, 0.12 eV higher at Te1 and 0.17 eV higher at Te3.", "For 2 of the other forms, DFT's energy is that of a structure which the potential relaxed and DFT didn't, since DFT's forces on it were already small.", "On the potential's vacancy and saddle, r²SCAN+rVV10 found forces of 0.07 eV/Å (rms). Relaxing them in r²SCAN+rVV10 moved atoms by up to 0.20 Å. That took 1 step for the vacancy and 1 step for the saddle.", "No barrier is given for all three directions, since with the charge of Te as a simple ion, the vacancy's supercell has no gap left, so either that isn't its charge or the supercell is too small.", "To the potential this lattice is squeezed, with a mean pressure of 1.0 GPa, which can shift its own values.", "In the supercell the potential has 1.07 eV for the saddle that limits its own easiest path, and on the same structures, with no atom moved, a second potential, PET-OMat, has 0.93 eV.", "The search follows a limited number of forms and hops, and can miss a lower path. Of 12 candidate hops, 8 were followed to a saddle."]}, "run_times": {"this_property": ["The learned potential PET-MAD, relaxations and nudged elastic bands for a vacancy's hops (107 atoms, at least 8 paths, minima and saddles relaxed again with 323 atoms): 31 min on 16 vCPUs (AMD EPYC).", "The learned potential PET-MAD, finite-difference Hessian to precondition DFT's steps, 5 runs (107 atoms): 73 s to 2.2 min each on 4 vCPUs (AMD EPYC), summing to 9.9 min.", "r²SCAN+rVV10 single point, 8 runs (107 atoms, 4 k-points, charged cell): 39 to 83 s each on 16 vCPUs, summing to 7.6 min.", "Together these used 11 vCPU-hours."]}}